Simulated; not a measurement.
{"formula": "Tl2Cu2SnS4", "space_group": "Ibam", "property": "relaxed structure and ground state", "method": {"name": "r²SCAN0", "program": "dft", "in_general": "The crystal is relaxed with density functional theory in a plane-wave PAW code, using r²SCAN0, a hybrid of r²SCAN with a quarter of exact exchange, with spin. DFT starts from a learned potential's guess (PET-MAD or PET-OMat) where that lies near the starting structure, and from the starting structure too where the guess goes far. A few collinear magnetic orders are tried wherever a moment survives, and the relaxation keeps the starting symmetry unless such an order lowers it. All this is at 0 K, for perfectly ordered crystals, without zero-point energy, spin–orbit coupling, a Hubbard U or long-range dispersion forces. Here r²SCAN relaxes each crystal first and searches its magnetic orders. r²SCAN0 then relaxes it again on a coarser k-mesh, and its energy is corrected to the usual mesh by the change that r²SCAN shows between the two. In HSE06, where we tested it, that leaves an error of about 2 meV per atom in an insulator, and up to 20 in a metal. Where both functionals give a crystal no moments and a gap of over 0.15 eV, and r²SCAN shows that the coarser mesh displaces its structure, that is corrected in the same way.", "caveats": ["Spin–orbit coupling, which is left out, may narrow this gap. In our tests on 202 insulators with thallium, pooled over methods from PBE and r²SCAN to hybrids and G₀W₀, it took 0.15 eV off the gap in the median, and up to 1.0."]}, "values": {"volume_Å3_per_atom": 23.06, "density_g_per_cm3": 6.26, "formation_energy_eV_per_atom": -0.492, "band_gap_eV": 2.14, "least_direct_gap_eV": 2.63, "magnetic_order": "none"}, "structure": {"cell": {"a": 5.372, "b": 11.392, "c": 13.562}, "sites": [["Tl", "8j", 0.2363, 0.3787, 0], ["Cu", "8g", 0, 0.2783, 0.25], ["Sn", "4a", 0, 0, 0.25], ["S", "16k", 0.2284, 0.1286, 0.1444]], "relaxed_in": "r²SCAN0", "starting_structure": "a measured one from the Crystallography Open Database", "before_relaxation": {"space_group": "Ibam", "cell": {"a": 5.379, "b": 11.268, "c": 13.413}, "sites": [["Tl", "8j", 0.2345, 0.3784, 0], ["Cu", "8g", 0, 0.2809, 0.25], ["Sn", "4a", 0, 0, 0.25], ["S", "16k", 0.2309, 0.1283, 0.1415]]}}, "measured": ["Measured at 175 K: a = 5.379 Å, b = 11.268 Å and c = 13.413 Å (McGuire et al., Chemistry of Materials, 2005; COD 4000522). The relaxed volume is 2.1% larger. In the measured cell, the relaxed fractional coordinates put every atom within 0.05 Å of its measured place."], "notes_on_the_results": {"notes": ["Relaxed Tl₂Cu₂SnS₄: space group Ibam, 18 atoms in the primitive cell, 23.06 Å³ per atom, 6.26 g/cm³", "Neighbours: Tl has 8 S (2 at 3.29, 2 at 3.36 and 4 at 3.46 Å) and 1 Tl at 3.75 Å [TlS₈ cube]. Cu has 4 S (2 at 2.30 and 2 at 2.54 Å) and 2 Cu at 2.76 Å [CuS₄ tetrahedron, uneven bonds, angles 96 to 125°]. Sn has 4 S at 2.39 Å [SnS₄ tetrahedron, angles 104 to 118°]. S has 2 Cu at 2.30 and 2.54 Å, 1 Sn at 2.39 Å and 4 Tl (1 at 3.29, 1 at 3.36 and 2 at 3.46 Å). The shortest Cu–Sn distance is 3.17 Å, Tl–Cu 3.80 Å and Tl–Sn 3.93 Å.", "Formation energy: −0.492 eV per atom, from hcp Tl (space group P6_3/mmc), fcc Cu (space group Fm-3m), grey Sn (space group Fd-3m) and orthorhombic S₈ (space group Fddd).", "Magnetism: no moments. No lower state with moments came from a search in r²SCAN, or from a start with high spins in r²SCAN0.", "r²SCAN had relaxed the crystal to 23.01 Å³ per atom.", "Band gap (r²SCAN0): 2.14 eV, indirect, from a point near k = (0.35, 0, 0) to Γ. The least direct gap is 2.63 eV, at Γ. Spin–orbit coupling, which is left out, may narrow this gap. In our tests on 202 insulators with thallium, pooled over methods from PBE and r²SCAN to hybrids and G₀W₀, it took 0.15 eV off the gap in the median, and up to 1.0. On this structure r²SCAN's gap is 0.65 eV, and its least direct gap is 0.97 eV. Here k is in the reciprocal axes of the conventional cell."]}, "run_times": {"this_calculation": ["r²SCAN single point, 3 runs (18 atoms): from 15 s (24 k-points, spin-polarised) to 33 s (192 k-points) on 4 vCPUs (Intel Xeon), summing to 63 s.", "r²SCAN single point (18 atoms, 192 k-points): 9 s on 16 vCPUs (AMD EPYC).", "r²SCAN relaxation, 2 runs (18 atoms): 22 s (135 k-points, 2 steps) and 2.5 min (72 k-points, 8 steps) on 4 vCPUs.", "r²SCAN0 single point, 3 runs (18 atoms): from 29 s (24 k-points) to 74 s (24 k-points, spin-polarised) on 16 vCPUs (AMD EPYC), summing to 2.3 min.", "r²SCAN0 single point, 2 runs (18 atoms, 24 k-points): 93 s and 4.5 min (spin-polarised) on 16 vCPUs (AMD EPYC).", "PBEsol+U single point (18 atoms, 16 k-points, spin-polarised): 21 s on 4 vCPUs (Intel Xeon Platinum 8375C).", "r²SCAN0 relaxation (18 atoms, 24 k-points, 6 steps): 89 s on 16 vCPUs (AMD EPYC).", "r²SCAN single point with band energies, 2 runs (18 atoms, 72 k-points): 7 s (bands at 25 k-points) and 10 s (bands at 74 k-points) on 16 vCPUs (AMD EPYC).", "r²SCAN0 single point with band energies (18 atoms, 45 k-points, bands at 4 k-points): 68 s on 16 vCPUs (AMD EPYC).", "Together these used 3.3 vCPU-hours."]}}